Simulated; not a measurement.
{"formula": "BaCuPuO5", "space_group": "C2/c", "property": "relaxed structure and formation energy", "method": {"name": "r²SCAN+U (U = 1 eV on Pu)", "program": "dft", "known_error": "On 18 oxides and halides of Np and Pu in our tests, each left out of the fit of its elements' energies, it missed measured formation enthalpies by 0.04 eV per atom on average, but, partly against estimated enthalpies, it put some halides 0.05 to 0.27 too low."}, "notes": ["A learned potential took the relaxation's first steps, and DFT finished it. No distortion of lower symmetry was looked for, except any that an order of spins or orbitals brings, so the crystal may be unstable against one.", "The values with spin–orbit coupling rest on a further run, with no atom moved and the spins started along c. All the others leave it out.", "The hull is built from a list of measured and predicted phases of these elements, in the same method. Most of those were relaxed by a learned potential and then loosely by DFT, which in a few left the potential's cell as it was.", "The energies of the metals with a U, and of O₂, F₂ and Cl₂, each have a shift that is fitted to measured formation enthalpies.", "The density takes Pu's mass number as 244.", "A label such as O1 counts that element's sites, in the structure's order.", "The formation energy is relative to bcc Ba, fcc Cu, Pu's fitted energy and O₂'s fitted energy.", "Our list of phases has no other structure of this formula, so none was compared.", "The moments on plutonium are the spins alone, without the orbital moment, which opposes the spin and is usually as large or larger. The real moments on plutonium, and their order, may be quite different, or they may vanish.", "Plutonium has no stable isotope, so this crystal is radioactive.", "Its gap is called direct or indirect in the zone of the magnetic cell, which is twice as large as the crystal's primitive cell and folds its bands.", "The formation energy isn't corrected for spin–orbit coupling.", "With spin–orbit coupling a gap in r²SCAN+U is usually too narrow, so it needn't be nearer the real one than the gap without.", "r²SCAN+U can choose the wrong magnetic order, or give one to a crystal that really has none."], "caution": "Some of these results are doubtful; see the notes after them.", "structure": {"cell": {"a": 6.614, "b": 9.958, "c": 7.904, "beta": 108.63}, "sites": [["Ba", "4e", 0, 0.3305, 0.25], ["Cu", "4e", 0, 0.6822, 0.25], ["Pu", "4a", 0, 0, 0], ["O", "4e", 0, 0.0704, 0.25], ["O", "8f", 0.0724, 0.196, 0.5924], ["O", "8f", 0.19, 0.4484, 0.923]], "relaxed_in": "r²SCAN+U (U = 1 eV on Pu)", "before_relaxation": {"source": "a calculated one from the Alexandria database", "space_group": "C2/c", "cell": {"a": 7.245, "b": 9.778, "c": 8.056, "beta": 113.47}, "sites": [["Ba", "4e", 0, 0.3324, 0.25], ["Cu", "4e", 0, 0.6902, 0.25], ["Pu", "4a", 0, 0, 0], ["O", "4e", 0, 0.0635, 0.25], ["O", "8f", 0.0866, 0.193, 0.5893], ["O", "8f", 0.2121, 0.4412, 0.9075]]}}, "values": {"formation_energy_eV_per_atom": -2.308, "energy_above_hull_meV_per_atom": 163, "band_gap_eV": 0.66, "gap_is_direct": false, "least_direct_gap_eV": 0.69, "density_g_per_cm3": 7.07, "volume_Å3_per_atom": 15.42, "magnetic_order": "antiferromagnetic", "kind_of_order_is_decided_in_this_method": true, "net_moment_μB_per_formula_unit": 0.0, "band_gap_with_spin_orbit_eV": 0.55, "dimensions_of_bonding": 3, "is_polar": false, "nearest_neighbours_Å": {"Cu–O": 1.91, "Pu–O": 2.01, "Ba–O": 2.59}, "neighbours": {"Ba": "9 O (7 at 2.59 to 2.92 and 2 at 3.42 Å) [2 more O at 3.95 Å]", "Cu": "4 O (2 at 1.91 and 2 at 2.01 Å) [CuO₄, with angles of 99, 101, 102 and 129°]", "Pu": "6 O (2 at 2.01, 2 at 2.09 and 2 at 2.10 Å) [PuO₆ octahedron, angles 86 to 94°]", "O1": "2 Pu at 2.10 Å (141° apart) and 1 Ba at 2.59 Å", "O2": "1 Cu at 1.91 Å, 1 Pu at 2.09 Å and 2 Ba at 2.71 and 2.92 Å", "O3": "1 Pu at 2.01 Å, 1 Cu at 2.01 Å and 2 Ba at 2.68 and 3.42 Å"}, "shortest_distances_of_other_pairs_Å": {"Ba–Cu": 3.5, "Ba–Pu": 3.68, "Cu–Pu": 3.73, "Pu–Pu": 3.95}, "lowest_mixture_of_other_formulas": [{"formula": "BaCu2O4", "space_group": "Cmmm", "share_of_atoms": 0.438, "formation_energy_eV_per_atom": -1.531, "structure_is_from": "our own calculations"}, {"formula": "BaPuO4", "space_group": "Pbcm", "share_of_atoms": 0.375, "formation_energy_eV_per_atom": -2.996, "structure_is_by_analogy": true}, {"formula": "PuO2", "space_group": "Fm-3m", "share_of_atoms": 0.188, "formation_energy_eV_per_atom": -3.613, "structure_is_from": "the Materials Project"}], "energy_above_that_mixture_meV_per_atom": 163}, "notes_on_the_results": {"notes": ["Through its 9 O, Ba shares edges with 4 Ba, 3 Cu and 4 Pu, and corners with 2 Cu and 2 Pu. Through its 4 O, Cu shares edges with 3 Ba, and corners with 2 Ba and 4 Pu. Through its 6 O, Pu shares edges with 4 Ba, and corners with 2 Ba, 4 Cu and 2 Pu (Pu–O–Pu 141°).", "Occupations of the f shells' natural orbitals, out of 1 for each spin, with U = 1 eV on Pu: Pu, majority 0.99, 0.94, 0.56, 0.44, 0.33, 0.24, 0.20 and minority 0.27, 0.25, 0.23, 0.15, 0.13, 0.09, 0.00. These 5f orbitals are found without spin–orbit coupling, which would mix them, so the real states are combinations of them.", "The electrons with a U may settle in several states, and this is the lowest that a search found in this cell.", "Spin–orbit coupling changes the gap by at most a third, and on average narrows the direct gaps by under a third of the least one, so the bands are taken not to be inverted by it. Its band edges weren't searched for again with spin–orbit coupling, so its gap with that may be too wide.", "The crystal has moments on Cu, which has no U, and in our tests on such compounds the gap in r²SCAN+U was typically a third of HSE06's."]}, "run_times": {"relaxation_and_ground_state": ["The learned potential PET-OMat, first guess at the structure, which DFT may not use (16 atoms): 6 s on 4 vCPUs (AMD EPYC).", "r²SCAN+U single point, 9 runs: from 29 s (16 atoms, 48 k-points, light settings) to 3.5 min (32 atoms, 12 k-points, spin-polarised, light settings) on 4 vCPUs (Intel Xeon), summing to 16 min.", "r²SCAN+U single point, 23 runs (spin-polarised): from 27 s (16 atoms, 84 k-points, light settings) to 3.5 min (32 atoms, 80 k-points) on 16 vCPUs (Intel Xeon), summing to 32 min.", "r²SCAN+U search for the lowest filling of the orbitals, 2 runs (spin-polarised, light settings): 50 s (16 atoms, 12 k-points) and 2.0 min (32 atoms, 6 k-points) on 4 vCPUs (Intel Xeon).", "r²SCAN+U relaxation, 3 runs (spin-polarised): from 86 s (16 atoms, 100 k-points, 2 steps) to 8.9 min (32 atoms, 40 k-points, 9 steps) on 16 vCPUs (Intel Xeon), summing to 18 min.", "r²SCAN+U single point with band energies, 3 runs (32 atoms, spin-polarised): from 2.2 min (36 k-points, bands at 14 k-points) to 6.3 min (80 k-points, bands at 109 k-points) on 16 vCPUs (Intel Xeon), summing to 12 min.", "r²SCAN+U+SOC single point with band energies (32 atoms, 36 k-points, bands at 14 k-points): 15 min on 16 vCPUs (Intel Xeon).", "Together these used 22 vCPU-hours."]}}